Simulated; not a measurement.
{"formula": "C2H8AsNO6", "space_group": "P2_1/c", "property": "effective masses", "method": {"name": "r²SCAN+rVV10 without spin–orbit coupling or phonons, as the bare bands' conductivity masses, averaged over each edge's carriers at 300 K", "program": "The DFT code and BoltzTraP2 26.3.1"}, "notes": ["A carrier's mass is the harmonic mean over directions.", "The distance to the next band is the least at one k-point, among the states within 0.1 eV of the edge.", "A density-of-states mass gives the effective density of states at 300 K, and can lie under the conductivity mass where a band isn't parabolic.", "Coordinates of k are in the reciprocal axes of the conventional cell.", "The remaining notes are on the crystal's structure and ground state.", "In a crystal of molecules, the gap in r²SCAN+rVV10 was typically 35 to 45% narrower than by G₀W₀ in our tests."], "caution": "Some of these results are doubtful; see the notes after them.", "values": {"electron_mass_mₑ": 0.88, "electron_masses_by_direction_mₑ": {"at 5° from a": 0.67, "along b": 0.88, "at 5° from the normal to the ab plane": 1.3}, "electron_density_of_states_mass_mₑ": 0.88, "effective_density_of_conduction_states_at_300_K_per_cm3": 2.1e+19, "conduction_bottom_at": "Γ", "distance_to_the_next_conduction_band_eV": 0.0, "hole_mass_mₑ": 16, "hole_masses_by_direction_mₑ": {"along b": 10, "at 18° from [10−1]": 21, "at 24° from [101]": 25}, "hole_density_of_states_mass_mₑ": 7.9, "effective_density_of_valence_states_at_300_K_per_cm3": 5.6e+20, "valence_top_at": "zone-boundary point k = (0.5, 0, 0)", "distance_to_the_next_valence_band_eV": 0.0}, "structure": {"cell": {"a": 7.789, "b": 4.671, "c": 17.363, "beta": 91.82}, "sites": [["C", "4e", 0.2064, 0.2348, 0.0696], ["C", "4e", 0.2817, 0.1346, 0.4989], ["H", "4e", -0.0042, 0.2068, 0.8167], ["H", "4e", 0.091, 0.1158, 0.0524], ["H", "4e", 0.1708, 0.1037, 0.6114], ["H", "4e", 0.2619, 0.6687, 0.9266], ["H", "4e", 0.2814, 0.5884, 0.6486], ["H", "4e", 0.3845, 0.5927, 0.5647], ["H", "4e", 0.3698, 0.0828, 0.308], ["H", "4e", 0.4383, 0.1472, 0.1294], ["As", "4e", 0.25, 0.5319, 0.2944], ["O", "4e", 0.0902, 0.1112, 0.8487], ["O", "4e", 0.1786, 0.6612, 0.2105], ["O", "4e", 0.2094, 0.6082, 0.9781], ["O", "4e", 0.3465, 0.7231, 0.8513], ["O", "4e", 0.392, 0.2415, 0.7762], ["O", "4e", 0.3974, 0.2497, 0.965], ["N", "4e", 0.3332, 0.0372, 0.1057]], "relaxed_in": "r²SCAN+rVV10", "starting_structure": "a measured one from the Crystallography Open Database"}, "ground_state": {"method": "r²SCAN+rVV10", "program": "dft", "energy_above_hull_meV_per_atom": 103, "magnetic_order": "none"}, "notes_on_the_results": {"on_the_method": {"known_error": "We have no test on crystals of molecules or on bands as narrow as its holes', whose masses depend strongly on the functional, and whose real carriers often hop as small polarons."}}, "run_times": {"this_property": ["r²SCAN+rVV10 single point with band energies, 6 runs (72 atoms, 18 k-points): from 26 s (bands at 61 k-points) to 3.0 min (bands at 320 k-points) on 16 vCPUs (Intel Xeon), summing to 9.3 min.", "BoltzTraP2, band interpolation and Boltzmann transport (72 atoms, 8 bands, 326 irreducible k-points): 13 s on 4 vCPUs (AMD EPYC).", "Together these used 2.5 vCPU-hours."]}}